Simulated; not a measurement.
{"formula": "NaSrI3", "space_group": "P-6", "property": "effective masses", "method": {"name": "r²SCAN+rVV10 without spin–orbit coupling or phonons, as the bare bands' conductivity masses, averaged over each edge's carriers at 300 K", "program": "The DFT code and BoltzTraP2 26.3.1", "known_error": "In our tests against HSE06 with spin–orbit coupling, r²SCAN's mean masses were 8% off for the electrons of 12 semiconductors and 13% off for the holes of nine, which were mostly too light."}, "notes": ["A carrier's mass is the harmonic mean over directions.", "The distance to the next band is the least at one k-point, among the states within 0.1 eV of the edge.", "Spin–orbit coupling on its heavy atoms can change the masses markedly.", "Spin–orbit coupling splits a degenerate valence top, and can make the holes' density-of-states mass lighter.", "The remaining notes are on the crystal's structure and ground state.", "The gap of a halide in r²SCAN+rVV10 is typically 25 to 35% too narrow, by our tests.", "With spin–orbit coupling a gap in r²SCAN+rVV10 is usually too narrow, so it needn't be nearer the real one than the gap without."], "caution": "Some of these results are doubtful; see the notes after them.", "structure": {"cell": {"a": 7.636, "c": 4.225}, "sites": [["Na", "1a", 0, 0, 0], ["Sr", "1c", "1/3", "2/3", 0], ["I", "3k", 0.0096, 0.3307, 0.5]], "relaxed_in": "r²SCAN+rVV10", "starting_structure": "a calculated one from the Alexandria database"}, "values": {"electron_mass_mₑ": 0.79, "electron_masses_by_direction_mₑ": {"in the ab plane": 2.0, "along c": 0.36}, "electron_density_of_states_mass_mₑ": 1.9, "effective_density_of_conduction_states_at_300_K_per_cm3": 6.7e+19, "conduction_bottom_at": "K", "distance_to_the_next_conduction_band_eV": 0.6, "hole_mass_mₑ": 1.9, "hole_masses_by_direction_mₑ": {"in the ab plane": 1.6, "along c": 3.0}, "hole_density_of_states_mass_mₑ": 2.9, "effective_density_of_valence_states_at_300_K_per_cm3": 1.2e+20, "valence_top_at": "A", "distance_to_the_next_valence_band_eV": 0.0}, "ground_state": {"method": "r²SCAN+rVV10", "program": "dft", "energy_above_hull_meV_per_atom": 104, "magnetic_order": "none"}, "notes_on_the_results": {"notes": ["Two bands meet at the valence top, to within 5 meV.", "HSE06 puts the conduction bottom at Γ, so the electrons' masses may differ from these.", "The remaining notes are on the crystal's structure and ground state.", "The crystal's relaxation moved far from the starting structure.", "Another structure of this formula, one built by analogy with a form of KSrI₃, in space group Cmcm, lies 63 meV per atom below the crystal."]}, "run_times": {"this_property": ["r²SCAN+rVV10 single point with band energies, 2 runs (5 atoms, 54 k-points): 15 s (bands at 48 k-points) and 17 s (bands at 79 k-points) on 4 vCPUs (Intel Xeon).", "r²SCAN+rVV10 single point with band energies, 4 runs (5 atoms, 54 k-points): from 6 s (bands at 242 k-points) to 11 s (bands at 320 k-points) on 16 vCPUs, summing to 33 s.", "BoltzTraP2, band interpolation and Boltzmann transport (5 atoms, 6 bands, 551 irreducible k-points): 30 s on 4 vCPUs (AMD EPYC).", "Together these used 13 vCPU-minutes."]}}